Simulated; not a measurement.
{"formula": "YMgZn", "space_group": "P-62m", "property": "vacancy", "of": {"defect": "Mg vacancy", "ends_as": "Zn on Mg's site beside a vacancy of Zn", "charge": 0}, "method": {"name": "r²SCAN supercell, relaxed in a fixed cell", "program": "dft", "known_error": "In 25 pure metals the vacancy's energy was 0.3 eV from the measured one on average and up to 1.1 eV off; no alloy or metallic compound was checked, and of magnetic compounds only two oxides, whose O vacancies were 0.3 and 0.9 eV too high."}, "notes": ["It is in a supercell of 54 atoms that repeats every 11.2 Å.", "Its cell was run without spin, so no moment was looked for.", "In the compound the chemical potential of Mg is at most its element's, and wherever it is lower, the vacancy costs less by as much."], "structure": {"cell": {"a": 7.584, "c": 4.088}, "sites": [["Y", "3f", 0.4134, 0, 0], ["Mg", "3g", 0.7541, 0, 0.5], ["Zn", "1a", 0, 0, 0], ["Zn", "2d", "1/3", "2/3", 0.5]], "relaxed_in": "r²SCAN", "starting_structure": "a calculated one from the Materials Project"}, "values": {"formation_energy_with_its_atom_put_in_its_element_eV": 1.09, "the_same_with_no_atom_moved_eV": 1.83, "element_as": "hcp Mg (space group P6_3/mmc)", "change_of_net_moment_muB": null}, "ground_state": {"method": "r²SCAN", "program": "dft", "energy_above_hull_meV_per_atom": 0, "magnetic_order": "none"}, "notes_on_the_results": {"notes": ["Relaxing moves the nearest atoms: 4 Zn by up to 2.68 Å inwards; 2 Mg by 0.07 Å inwards; 2 Y by 0.05 Å inwards. One Zn atom moves into the empty site and leaves its own, so the defect is an antisite beside a vacancy of Zn. The distances that shorten by 0.4 Å or more, to under 3.6 Å, are 1 Y–Zn from 6.04 to 3.17 Å, 1 Y–Zn from 4.45 to 3.19 Å, 2 Y–Zn from 5.15 to 3.34 Å, 1 Zn–Zn from 4.09 to 2.67 Å and 2 Zn–Zn from 4.83 to 2.86 Å.", "A learned potential (PET-OMat) gave DFT its first guess. It also pushed the atoms around this vacancy to look for other minima, and the lowest that it reached in that way led DFT to the form that counts. Such a search can miss a still lower one. Also relaxed: the same site from its first guess, 0.66 eV higher (its largest move is Zn's 0.13 Å). That comparison is only on the relaxation's coarser k-points."]}, "run_times": {"this_property": ["The learned potential PET-OMat, relaxations of a supercell with a vacancy (53 atoms, 1 defect position): 47 s on 16 vCPUs (AMD EPYC).", "r²SCAN relaxation in a fixed cell, 3 runs (3×3×3 k-mesh, 4 steps): from 51 s to 56 s (both of those: 53 atoms) on 16 vCPUs (AMD EPYC), summing to 2.6 min.", "r²SCAN single point, 3 runs: from 44 s (9 atoms, 1,050 k-points) to 2.4 min (53 atoms, 175 k-points) on 16 vCPUs (AMD EPYC), summing to 3.9 min.", "r²SCAN single point (9 atoms, 162 k-points): 12 s on 4 vCPUs (AMD EPYC).", "Together these used 2.0 vCPU-hours.", "Its runs, timed or not, include those on the perfect crystal, but not any shared ones behind its element's energy."]}}